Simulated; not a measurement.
{"formula": "Ir4Zn5Ga", "space_group": "C2/m", "property": "Bader charges", "method": {"name": "r²SCAN, with Bader's analysis of the density", "program": "our DFT code", "known_error": "In our tests on over 100 crystals, our DFT code's and VASP's mean charges of an element differed by 0.01 e in the median, and by about 0.3 e at most, in perchlorates, where our DFT code's match a calculation with all the electrons."}, "notes": ["Sites are numbered by element in the order of the structure's list, and are given only where an element's atoms differ by 0.05 e or more.", "A Bader charge is not an oxidation state: in a salt it's usually smaller, and in an alloy it also counts how the atoms share the space.", "Our own script averages the atoms' charges, and gives any maximum of the density on a bond between two like atoms of a non-metal or metalloid to those atoms.", "Electrons between the atoms, as in an electride, count as an atom's unless the density has a maximum there.", "The values leave out spin–orbit coupling."], "structure": {"cell": {"a": 12.864, "b": 4.235, "c": 5.224, "beta": 106.61}, "sites": [["Ir", "4i", 0.1978, 0, 0.7976], ["Ir", "4i", 0.4063, 0, 0.6046], ["Zn", "2a", 0, 0, 0], ["Zn", "4i", 0.2032, 0, 0.3038], ["Zn", "4i", 0.3953, 0, 0.0917], ["Ga", "2c", 0, 0, 0.5]], "relaxed_in": "r²SCAN", "starting_structure": "a calculated one from the Alexandria database"}, "values": {"mean_charges_e": {"Ir": -0.81, "Zn": 0.51, "Ga": 0.71}, "charges_of_unlike_sites_e": {"Ir1": -0.78, "Ir2": -0.85, "Zn1": 0.34, "Zn2": 0.57, "Zn3": 0.53}, "mean_basin_volumes_Å3": {"Ir": 18.4, "Zn": 10.5, "Ga": 10.5}}, "ground_state": {"method": "r²SCAN", "program": "our DFT code", "energy_above_hull_meV_per_atom": 84, "magnetic_order": "none"}, "run_times": {"this_property": ["Our DFT code, r²SCAN single point with Bader charges (10 atoms, 768 k-points): 19 s on 16 vCPUs (AMD EPYC)."]}}